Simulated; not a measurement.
{"formula": "CoSbS3", "space_group": "Pnma", "property": "point defect", "of": {"defect": "Te on Sb's site"}, "method": {"name": "r²SCAN supercell at one k-point, searched from several starting structures in PBEsol, corrected for its size, and set against HSE06's band edges", "program": "VASP 6.6.1, with our DFT code for the band edges and the permittivity, and pydefect 0.10.1 for the correction"}, "notes": ["Charges from +1 to −1 were calculated, in a supercell of 80 atoms whose images lie 11.1 Å apart. There, at one mean-value k-point, away from Γ, VASP relaxed eleven defect structures with PBEsol, and then, with r²SCAN, the best at each charge that the defect held. A relaxation stops, often at its first step in the second functional, once it is predicted to gain under 4 meV more in the first or 8 meV in the second, and that gain is counted. One that runs out of steps may have up to 50 meV left. The size correction (after Kumagai and Oba) uses a static permittivity of 19 to 62 by axis.", "Only the nearest neighbours are listed, so longer bonds may be left out. HSE06 may make the gap of a non-magnetic compound of Co far too wide, as it does pyrite's by over 1 eV, so levels may lie nearer one edge or both than is given. The edges' error also passes into the formation energies of charged states, and of those with a shallow or localised carrier."], "caution": "Some of these results are doubtful; see the notes after them.", "structure": {"cell": {"a": 8.502, "b": 3.537, "c": 12.551}, "sites": [["Co", "4c", 0.1565, 0.25, 0.0463], ["Sb", "4c", 0.0191, 0.25, 0.6653], ["S", "4c", 0.1831, 0.25, 0.4925], ["S", "4c", 0.2813, 0.25, 0.2067], ["S", "4c", 0.4991, 0.25, 0.5969]], "relaxed_in": "r²SCAN", "starting_structure": "a calculated one from the Alexandria database"}, "values": {"host_band_gap_eV": 1.05, "stable_charges": [1, -1], "further_charges_may_be_stable": true, "transition_levels": [{"charges": "+1/-1", "above_valence_band_eV": 0.7, "below_conduction_band_eV": 0.35}], "formation_energy_with_fermi_level_at_valence_band_top_eV": {"+1": 0.24, "0": 0.97, "-1": 1.65}, "formation_energy_with_fermi_level_in_mid_gap_eV": 0.77, "growth_for_these_energies": {"favours_the_defect": "most", "chemical_potentials_from_elements_at_0_K_eV": {"Te": 0.0, "Sb": -0.49}, "in_equilibrium_with": ["the phases into which the crystal would decompose, in its place", "elemental Te", "solid CoS₂ from the Materials Project", "solid Co₃S₄ from the Materials Project", "solid Sb₂S₃ from the Materials Project"]}, "capture_of_a_carrier": {"charge_before": -1, "captures": "hole", "zero_phonon_line_eV": 0.68, "relaxation_energy_eV": 0.27, "mean_phonon_energy_meV": 18, "huang_rhys_factor": 14.9, "classical_barrier_to_nonradiative_capture_eV": 0.15, "emission_peak_if_radiative_eV": 0.41, "emission_width_at_300_K_eV": 0.29}}, "ground_state": {"method": "r²SCAN", "program": "our DFT code", "energy_above_hull_meV_per_atom": 36, "magnetic_order": "none"}, "notes_on_the_results": {"notes": ["Aligned by the mean electrostatic potential, HSE06's valence-band top lies 0.39 eV below r²SCAN's, and its conduction-band bottom 0.20 eV above r²SCAN's, whose gap is 0.46 eV with the supercell's settings. These values leave out spin–orbit coupling, which hardly changes the ground state's gap. Unless it is said below, a deep level stays put while those edges move, so its depth changes by that edge's shift.", "The level (+1/−1) takes more than one electron at once, but there the charge 0 lies 0.02 eV higher, so near that a negative U isn't shown.", "At a charge of +1, it has 4 S at 2.46 to 3.02 Å, where Sb had 4 S at 2.51 to 2.99 Å. At a charge of −1, it has 5 S at 2.56 to 3.03 Å, where Sb had 5 S at 2.51 to 3.16 Å.", "These energies put the crystal 36 meV per atom above its competing phases of other formulas, so it is taken as level with them, which narrows the chemical potentials' range or fixes them.", "At a charge of −1 the defect can capture a hole from the valence-band top, which frees 0.68 eV. The atoms then move, by 5.0 amu^½ Å in mass-weighted distance, and give 0.27 eV to phonons, so the emission peaks at 0.41 eV. Of that relaxation, 0.04 eV is the correction for the cell's size, mostly for the ions' polarisation beyond it. The motion and its forces are only those within the cell. By the forces that set off that motion, the phonons' mean energy is 18 meV, and so the Huang–Rhys factor is 15. That makes the band 0.17 eV wide at half its height in the cold, and 0.29 eV at 300 K. The two states' parabolas cross 0.15 eV up, which is the classical barrier to capture without light. Any error in HSE06's gap passes into these energies. This capture is at the level (0/−1), 0.68 eV above the valence-band top and 0.37 eV below the conduction-band bottom. That isn't among the levels above, since the state at a charge of 0 misses being stable by 0.02 eV where it comes nearest. In that state, with one unpaired electron and 55% of the atoms' spin on one Te, two Co and two S, it has 5 S at 2.58 to 3.15 Å, where Sb had 5 S at 2.51 to 3.16 Å. Stiff modes rule the phonons' mean energy, so the Huang–Rhys factor is a lower bound. In our tests in GaN, this method's emission peaks were 0.15 to 0.9 eV too low.", "Not every starting structure settled in the search for a distortion that traps an electron at a charge of +1, so a lower state at a charge of 0 may have been missed.", "The remaining notes are on the crystal's structure and ground state.", "In r²SCAN, a gap as narrow as this crystal's is often half the real one, or less."], "on_the_method": {"known_error": "Twenty donors' levels were 0.15 eV from measured ones on average, but the seven deeper than 0.1 eV were 0.4 off and the worst 1.4; formation energies were 0.5 eV off for Schottky and Frenkel pairs, nearly all in halides, and a like calculation of neutral oxygen vacancies was 0.8 eV off."}}, "run_times": {"this_property": ["Our DFT code, r²SCAN single point (20 atoms, 32 k-points): 16 s on 4 vCPUs (Intel Xeon).", "Our DFT code, r²SCAN single point (20 atoms, 165 k-points): 17 s on 16 vCPUs (Intel Xeon).", "Our DFT code, HSE06 single point with band energies (20 atoms, 48 k-points, bands at 5 k-points): 94 s on 32 vCPUs (AMD EPYC).", "Our DFT code, r²SCAN single point with band energies (20 atoms, 64 k-points, bands at 4 k-points): 33 s on 4 vCPUs (Intel Xeon).", "Our DFT code, r²SCAN DFPT Γ-point phonons, permittivity and Born charges with their ground state (20 atoms, 60 k-points, further k-points of its own for the field's response): 5.7 min on 16 vCPUs (Intel Xeon).", "Our DFT code, r²SCAN DFPT Γ-point phonons with their ground state (20 atoms, 240 k-points): 4.7 min on 16 vCPUs (Intel Xeon).", "pydefect, finite-size charge corrections, 11 runs: 2 to 4 s each on 4 vCPUs (Intel Xeon), summing to 26 s.", "Its runs, timed or not, include those on the perfect crystal, and any on an element, but not those behind its hull of competing phases."]}}